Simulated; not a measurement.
{"formula": "Nb4Ga2C", "space_group": "Fd-3m", "property": "relaxed structure and formation energy", "method": {"name": "r²SCAN", "program": "dft", "known_error": "On alloys and other crystals with few anions or none in our tests, it missed measured formation enthalpies by 0.05 eV per atom and volumes by 1.5% on average. Its competing phases and elements may have used any of our builds. Put on one zero, their energies agreed within 0.13 meV per atom in nine of ten, but about one magnetic run in fifty ended in another state."}, "notes": ["A learned potential took the relaxation's first steps, and DFT finished it. No distortion of lower symmetry was looked for, except any that an order of spins or orbitals brings, so the crystal may be unstable against one.", "The hull is built from a list of measured and predicted phases of these elements, in the same method. Most of those were relaxed by a learned potential and then loosely by DFT, which in a few left the potential's cell as it was.", "In our tests the cohesive energies of 22 transition metals missed by 0.4 eV per atom on average, and a compound carries its elements' errors in proportion.", "The states at the Fermi level are averaged over about 0.1 eV.", "A label such as Nb1 counts that element's sites, in the structure's order.", "The formation energy is relative to bcc Nb, α-Ga and graphite.", "Our list of phases has no other structure of this formula, so none was compared."], "values": {"formation_energy_eV_per_atom": -0.49, "energy_above_hull_meV_per_atom": 54, "cohesive_energy_eV_per_atom": 6.06, "band_gap_eV": 0.0, "states_at_fermi_level_per_eV_per_atom": 0.32, "unenhanced_sommerfeld_coefficient_mJ_per_K2_per_mol_of_atoms": 0.74, "density_g_per_cm3": 8.18, "volume_Å3_per_atom": 15.17, "magnetic_order": "none", "dimensions_of_bonding": 3, "is_polar": false, "nearest_neighbours_Å": {"Nb–C": 2.26, "Nb–Ga": 2.66}, "neighbours": {"Nb1": "6 Ga at 2.66 Å and 6 Nb at 3.02 Å [icosahedron]", "Nb2": "2 C at 2.26 Å (138° apart), 4 Ga (2 at 2.68 and 2 at 2.99 Å) and 10 Nb (2 at 3.02, 4 at 3.13 and 4 at 3.27 Å)", "Ga": "9 Nb (3 at 2.66, 3 at 2.68 and 3 at 2.99 Å) and 3 Ga at 3.15 Å", "C": "6 Nb at 2.26 Å [CNb₆ octahedron]"}, "lowest_mixture_of_other_formulas": [{"formula": "Nb10Ga6C", "space_group": "P-31m", "share_of_atoms": 0.486, "formation_energy_eV_per_atom": -0.494, "structure_is_by_analogy": true}, {"formula": "Nb3GaC", "space_group": "Cmcm", "share_of_atoms": 0.286, "formation_energy_eV_per_atom": -0.582, "structure_is_from": "OQMD"}, {"formula": "Nb2GaC", "space_group": "P6_3/mmc", "share_of_atoms": 0.229, "formation_energy_eV_per_atom": -0.604, "structure_is_from": "the Materials Project"}], "energy_above_that_mixture_meV_per_atom": 54}, "structure": {"origin_choice": 2, "cell": {"a": 11.931}, "sites": [["Nb", "16c", 0, 0, 0], ["Nb", "48f", 0.4315, 0.125, 0.125], ["Ga", "32e", 0.2183, 0.2183, 0.2183], ["C", "16d", 0.5, 0.5, 0.5]], "relaxed_in": "r²SCAN", "before_relaxation": {"source": "a calculated one from the Alexandria database", "space_group": "Fd-3m", "origin_choice": 2, "cell": {"a": 12.004}, "sites": [["Nb", "16c", 0, 0, 0], ["Nb", "48f", 0.4312, 0.125, 0.125], ["Ga", "32e", 0.2186, 0.2186, 0.2186], ["C", "16d", 0.5, 0.5, 0.5]]}}, "notes_on_the_results": {"notes": ["No lower state came from starting with parallel or opposed spins."]}, "run_times": {"relaxation_and_ground_state": ["The learned potential PET-MAD, first guess at the structure, which DFT may not use (28 atoms): 14 s on 4 vCPUs (Intel Xeon).", "r²SCAN single point, 10 runs: from 10 s (28 atoms, 5×5×5 k-mesh, light settings) to 17 min (56 atoms, 54 k-points, spin-polarised, light settings) on 4 vCPUs, summing to 24 min.", "r²SCAN relaxation (28 atoms, 5×5×5 k-mesh, 4 steps): 1.7 min on 4 vCPUs (AMD EPYC 7R43).", "r²SCAN single point with band energies (28 atoms, 5×5×5 k-mesh, bands at 29 k-points): 92 s on 4 vCPUs (Intel Xeon Platinum 8488C).", "Together these used 1.8 vCPU-hours."]}}